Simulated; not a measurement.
{"formula": "Ni3Cu", "space_group": "R-3m", "property": "surface energy and work function", "of": {"face": "(1 0 -1 1)", "termination": "half a plane of Cu, with Ni at 0.53 Å beneath it as cut"}, "method": {"name": "r²SCAN on a slab", "program": "dft", "known_error": "In our r²SCAN tests on four faces of Fe and Ni, work functions were 0.25 to 1.0 eV too low, and Fe's mean surface energy matched measurement; other magnets' are untested."}, "notes": ["The slab was started in the crystal's magnetic order, and no other was tried at the face.", "The surface stress is rough: in our test on one face of a metal, it went from 0.8 to 1.9 N/m with the mesh and the thickness.", "The moments are sizes, for each element's outermost atoms, however deep those lie. Each is within a sphere whose radius is about 0.4 of its atom's shortest bond, so a change in that bond at the face changes the value by that alone.", "The cut leaves half of one plane on each side, and a face that ends in a whole plane can have very different values.", "The cut breaks 39.8 Ni–Ni (2.45 to 2.47 Å), 14.9 Ni–Cu (2.51 Å) and 9.9 Cu–Cu (2.47 Å) bonds per nm², for the two new faces together.", "The slab is bare and stoichiometric. A learned potential (PET-OMat) chose its cut and starting positions, from which r²SCAN relaxed it. A reconstruction may have been missed, and no other thickness was tried.", "The remaining notes are on the crystal's structure and ground state.", "r²SCAN can give a metal moments that are too large, or that the real one lacks, and can choose the wrong order."], "caution": "The crystal's structure or ground state is in some doubt; see the notes after the results.", "values": {"surface_energy_J_per_m2": 2.22, "work_function_eV": 4.66, "tensile_surface_stress_averaged_over_directions_N_per_m": 1.6, "outer_atoms_move_out_from_slab_middle_A": {"Cu": -0.07}, "moment_within_spheres_of_topmost_atoms_μB": {"Ni": 0.8}, "their_moment_within_spheres_in_the_crystal_μB": {"Ni": 0.7}}, "structure": {"cell": {"a": 2.472, "c": 24.301}, "sites": [["Ni", "3a", 0, 0, 0], ["Ni", "6c", 0, 0, 0.2516], ["Cu", "3b", 0, 0, 0.5]], "relaxed_in": "r²SCAN", "starting_structure": "a calculated one from the Alexandria database", "slab": {"atoms": 40, "thickness_A": 10.7, "surface_cell": {"a": 2.47, "b": 16.26, "gamma": 90.0}}}, "ground_state": {"method": "r²SCAN", "program": "dft", "energy_above_hull_meV_per_atom": 26, "magnetic_order": "ferromagnetic", "kind_of_order_is_decided_in_this_method": false}, "notes_on_the_results": {"notes": ["Another cut of this face gives 2.22 J/m², as the mean of its two sides.", "The remaining notes are on the crystal's structure and ground state.", "The magnetic order is undecided, since the lowest states are too close to rank with confidence."]}, "run_times": {"this_property": ["The learned potential PET-OMat, first guess at the structure, which DFT may not use (4 atoms): 8 s on 4 vCPUs (AMD EPYC).", "The learned potential PET-OMat, screening and relaxations of candidate slabs, 3 runs (at most 96 atoms): from 19 s (1 face) to 93 s (13 faces) on 16 vCPUs (AMD EPYC), summing to 2.2 min.", "r²SCAN relaxation in a fixed cell, 4 runs (spin-polarised, cell with vacuum, 4 steps): from 19 s (8 atoms, 225 k-points) to 2.0 min (40 atoms, 45 k-points) on 16 vCPUs (AMD EPYC), summing to 5.5 min.", "r²SCAN single point, 4 runs (spin-polarised): from 47 s (8 atoms, 484 k-points, cell with vacuum) to 2.3 min (4 atoms, 5,082 k-points) on 4 vCPUs (AMD EPYC), summing to 5.8 min.", "r²SCAN single point, 4 runs (spin-polarised): from 75 s (8 atoms, 2,728 k-points) to 3.5 min (40 atoms, 88 k-points, cell with vacuum) on 16 vCPUs (AMD EPYC), summing to 9.8 min.", "Together these used 5.1 vCPU-hours.", "These runs were for 4 cuts of its faces together."]}}